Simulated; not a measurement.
{"formula": "ScAl3", "space_group": "Pm-3m", "property": "dilute substitutional solute", "of": {"solute": "La"}, "method": {"name": "r²SCAN supercell, relaxed in a fixed cell and corrected for its strain", "program": "dft", "known_error": "In pure non-magnetic metals, plain r²SCAN missed 22 measured heats of solution by 0.13 eV on average and up to 0.5, 32 changes of volume by 0.6 Å³ and up to 3.8, with transition metals' the worst, and 18 bindings with a vacancy by 0.07 eV and up to 0.2, and all three heats at saturation were 0.3 to 0.7 eV too high; no compound was checked."}, "notes": ["One atom of La took the place of one of Sc or Al in a supercell of 48 atoms that repeats every 10.0 Å, and the atoms were relaxed in the fixed cell. Each of two unlike sites was calculated.", "No site between the atoms was calculated. Each relaxation kept its starting symmetry, so a lower form with less would have been missed. Zero-point motion and the entropy of vibrations are left out."], "caution": "Some of these results are doubtful; see the notes after them.", "structure": {"cell": {"a": 4.086}, "sites": [["Sc", "1a", 0, 0, 0], ["Al", "3c", 0, 0.5, 0.5]], "relaxed_in": "r²SCAN", "starting_structure": "a calculated one from the Materials Project"}, "values": {"replaces": "Sc", "heat_of_solution_from_its_element_eV": -0.63, "chemical_potential_of_the_replaced_atom_for_that_heat_from_its_element_eV": -1.92, "heat_of_solution_at_saturation_eV": 1.3, "change_of_volume_Å3_per_solute_atom": 17.8, "strongest_binding_with_a_neighbouring_vacancy_that_is_not_rare_at_that_chemical_potential_eV": -0.16, "that_vacancy_is_of": "Sc"}, "ground_state": {"method": "r²SCAN", "program": "dft", "energy_above_hull_meV_per_atom": 0, "magnetic_order": "none"}, "notes_on_the_results": {"notes": ["Its heat of solution on Sc is −0.63 eV, counted from double hcp La (space group P6_3/mmc), so dissolving it gives off heat. That is for the growth of the host that favours the solute most, with a chemical potential, counted from the element at 0 K, of −1.92 eV for Sc, in equilibrium with elemental Al. It would be 2.68 eV on Al, in the growth that favours each. So those differences aren't site preferences. In a growth in which the host is poorest in Sc, the La prefers the site of Sc to that of Al by 3.64 eV. In a growth in which the host is poorest in Al, the La prefers the site of Sc to that of Al by 2.31 eV. At saturation the heat on Sc is 1.30 eV, with chemical potentials, counted from the elements at 0 K, of −1.03 eV for La and −1.03 eV for Sc, in equilibrium with solid LaAl₃ from the Materials Project. The higher that is, the less dissolves.", "Relaxing moves the nearest atoms: 12 Al by 0.08 Å outwards on average. By the cell's stress and the host's bulk modulus, each atom of La would swell the crystal by 17.8 Å³, or 105% of a mean atom's volume. For the fixed cell's strain, 0.07 eV has been taken off its energy there. For so large a misfit, larger cells changed the heats by up to 0.2 eV in our tests. No moment was put on the solute.", "Its binding energy with a vacancy of Sc at 4.09 Å is −0.16 eV, so they repel. There the La, which is on Sc, moves 0.02 Å away from the empty site. With other neighbours it is 0.17 eV for Al at 2.89 Å. Each is counted from the solute and the vacancy in cells of their own, with every cell corrected for its strain. A lone vacancy takes 0.53 eV on Sc and 1.52 eV on Al, in the growth for which the heat of solution is given. A kind that takes over 0.3 eV more than the cheapest is rare, and its binding doesn't count.", "The remaining notes are on the crystal's structure and ground state.", "Learned potentials relaxed some other structures of this formula and put them higher, and DFT didn't calculate them, so one may still be lower."]}, "run_times": {"this_property": ["Choice of a supercell: 2 s on 16 vCPUs (Intel Xeon).", "r²SCAN single point, 3 runs (4 atoms, 2,304 k-points): 13 to 18 s each on 4 vCPUs (AMD EPYC), summing to 48 s.", "r²SCAN single point, 12 runs: from 20 s (48 atoms, 3×3×3 k-mesh, spin-polarised) to 2.2 min (47 atoms, 192 k-points) on 16 vCPUs (AMD EPYC), summing to 12 min.", "r²SCAN relaxation in a fixed cell, 12 runs (3×3×3 k-mesh): from 14 s (48 atoms, 3 steps) to 39 s (47 atoms, 5 steps) on 16 vCPUs (AMD EPYC), summing to 4.8 min.", "Together these used 4.6 vCPU-hours.", "Its runs, timed or not, include those on the perfect crystal, but not any shared ones behind its elements' energies and its competing phases."]}}